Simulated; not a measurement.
{"formula": "SrRhSn", "space_group": "P4/nmm", "property": "relaxed structure and formation energy", "method": {"name": "r²SCAN", "program": "dft", "known_error": "On alloys and other crystals with few anions or none in our tests, it missed measured formation enthalpies by 0.05 eV per atom and volumes by 1.5% on average. Its competing phases and elements may have used any of our builds. Put on one zero, their energies agreed within 0.13 meV per atom in nine of ten, but about one magnetic run in fifty ended in another state."}, "notes": ["A learned potential took the relaxation's first steps, and DFT finished it. No distortion of lower symmetry was looked for, except any that an order of spins or orbitals brings, so the crystal may be unstable against one.", "The values with spin–orbit coupling rest on a further run, with no atom moved. All the others leave it out.", "The hull is built from a list of measured and predicted phases of these elements, in the same method. Most of those were relaxed by a learned potential and then loosely by DFT, which in a few left the potential's cell as it was.", "In our tests the cohesive energies of 22 transition metals missed by 0.4 eV per atom on average, and a compound carries its elements' errors in proportion.", "The states at the Fermi level are averaged over about 0.1 eV.", "The formation energy is relative to fcc Sr (ferromagnetic in r²SCAN, unlike the real metal; the moments lower that metal by about 8 meV per Sr atom), fcc Rh and grey Sn.", "Our list of phases has no other structure of this formula, so none was compared.", "r²SCAN puts grey tin, the reference for Sn, about 0.1 eV per atom too far below white tin, the metal (against the real difference in Mehl et al., arXiv:2010.07168). So a metal's formation energy can be about 0.1 eV too high for each Sn atom, as our fit to measured intermetallics also finds, with a wide scatter. That changes its energy above the hull only where elemental Sn is a competing phase."], "structure": {"origin_choice": 2, "cell": {"a": 4.548, "c": 7.5}, "sites": [["Sr", "2c", 0.25, 0.25, 0.3139], ["Rh", "2a", 0.75, 0.25, 0], ["Sn", "2c", 0.25, 0.25, 0.811]], "relaxed_in": "r²SCAN", "before_relaxation": {"source": "a calculated one from the Alexandria database", "space_group": "P4/nmm", "origin_choice": 2, "cell": {"a": 4.566, "c": 7.522}, "sites": [["Sr", "2c", 0.25, 0.25, 0.3163], ["Rh", "2a", 0.75, 0.25, 0], ["Sn", "2c", 0.25, 0.25, 0.8074]]}}, "values": {"formation_energy_eV_per_atom": -0.678, "energy_above_hull_meV_per_atom": 18, "cohesive_energy_eV_per_atom": 4.18, "band_gap_eV": 0.0, "states_at_fermi_level_per_eV_per_atom": 0.73, "unenhanced_sommerfeld_coefficient_mJ_per_K2_per_mol_of_atoms": 1.71, "density_g_per_cm3": 6.62, "volume_Å3_per_atom": 25.86, "magnetic_order": "none", "formation_energy_with_spin_orbit_eV_per_atom": -0.677, "band_gap_with_spin_orbit_eV": 0.0, "states_at_fermi_level_with_spin_orbit_per_eV_per_atom": 0.72, "dimensions_of_bonding": 3, "is_polar": false, "nearest_neighbours_Å": {"Rh–Sn": 2.68, "Sr–Rh": 3.27}, "neighbours": {"Sr": "4 Rh at 3.27 Å and 6 Sn (4 at 3.35, 1 at 3.73 and 1 at 3.77 Å)", "Rh": "4 Sn at 2.68 Å, 4 Rh at 3.22 Å and 4 Sr at 3.27 Å", "Sn": "4 Rh at 2.68 Å and 6 Sr (4 at 3.35, 1 at 3.73 and 1 at 3.77 Å)"}, "lowest_mixture_of_other_formulas": [{"formula": "Sr3Rh4Sn4", "space_group": "I-43m", "share_of_atoms": 0.611, "formation_energy_eV_per_atom": -0.705, "structure_is_by_analogy": true}, {"formula": "Sr3Rh2Sn2", "space_group": "Pbcm", "share_of_atoms": 0.389, "formation_energy_eV_per_atom": -0.683, "structure_is_from": "Alexandria"}], "energy_above_that_mixture_meV_per_atom": 18}, "notes_on_the_results": {"notes": ["The relaxed crystal is itself among the listed phases, one from Alexandria.", "Weak moments appear on a coarse mesh of k-points, but not on the finest."]}, "run_times": {"relaxation_and_ground_state": ["The learned potential PET-MAD, first guess at the structure, which DFT may not use (6 atoms): 12 s on 4 vCPUs (Intel Xeon).", "r²SCAN single point, 12 runs: from 10 s (6 atoms, 75 k-points, spin-polarised) to 44 s (12 atoms, 128 k-points, spin-polarised, light settings) on 4 vCPUs (Intel Xeon), summing to 4.8 min.", "r²SCAN single point (12 atoms, 96 k-points, spin-polarised, light settings): 10 s on 16 vCPUs (AMD EPYC).", "r²SCAN relaxation, 2 runs (6 atoms, 5 steps): 7 s (256 k-points, spin-polarised) and 11 s (576 k-points) on 16 vCPUs.", "r²SCAN single point with band energies (6 atoms, 294 k-points, bands at 157 k-points): 18 s on 4 vCPUs (Intel Xeon).", "r²SCAN single point with density of states (6 atoms, 128 k-points, 1,024-point k-mesh for the density of states): 17 s on 4 vCPUs (Intel Xeon).", "r²SCAN+SOC single point with density of states (6 atoms, 128 k-points, 1,024-point k-mesh for the density of states): 15 s on 16 vCPUs (Intel Xeon).", "Together these used 34 vCPU-minutes."]}}